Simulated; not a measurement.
{"formula": "La2Ir3AgGa4", "space_group": "P-4m2", "property": "relaxed structure and formation energy", "method": {"name": "r²SCAN", "program": "dft", "known_error": "On alloys and other crystals with few anions or none in our tests, it missed measured formation enthalpies by 0.05 eV per atom and volumes by 1.5% on average. Its competing phases and elements may have used any of our builds. Put on one zero, their energies agreed within 0.13 meV per atom in nine of ten, but about one magnetic run in fifty ended in another state."}, "notes": ["A learned potential took the relaxation's first steps, and DFT finished it. No distortion of lower symmetry was looked for, except any that an order of spins or orbitals brings, so the crystal may be unstable against one.", "The values with spin–orbit coupling rest on a further run, with no atom moved. All the others leave it out.", "The hull is built from a list of measured and predicted phases of these elements, in the same method. Most of those were relaxed by a learned potential and then loosely by DFT, which in a few left the potential's cell as it was.", "In our tests the cohesive energies of 22 transition metals missed by 0.4 eV per atom on average, and a compound carries its elements' errors in proportion.", "The states at the Fermi level are averaged over about 0.1 eV.", "A label such as Ir1 counts that element's sites, in the structure's order.", "The formation energy is relative to double hcp La, fcc Ir, fcc Ag and α-Ga.", "Our list of phases has no other structure of this formula, so none was compared."], "values": {"formation_energy_eV_per_atom": -0.688, "energy_above_hull_meV_per_atom": 66, "cohesive_energy_eV_per_atom": 5.03, "band_gap_eV": 0.0, "states_at_fermi_level_per_eV_per_atom": 0.8, "unenhanced_sommerfeld_coefficient_mJ_per_K2_per_mol_of_atoms": 1.88, "density_g_per_cm3": 10.62, "volume_Å3_per_atom": 19.4, "magnetic_order": "none", "formation_energy_with_spin_orbit_eV_per_atom": -0.681, "band_gap_with_spin_orbit_eV": 0.0, "states_at_fermi_level_with_spin_orbit_per_eV_per_atom": 0.74, "dimensions_of_bonding": 3, "is_polar": false, "nearest_neighbours_Å": {"Ir–Ga": 2.49, "Ag–Ga": 2.55, "La–Ir": 3.28}, "neighbours": {"La": "6 Ir (4 at 3.28 and 2 at 3.42 Å), 8 Ga (4 at 3.32 and 4 at 3.33 Å) and 2 Ag at 3.42 Å", "Ir1": "4 Ga at 2.55 Å, 4 Ag at 3.06 Å and 4 La at 3.42 Å [distorted cuboctahedron]", "Ir2": "5 Ga (1 at 2.49 and 4 at 2.54 Å) and 4 La at 3.28 Å", "Ag": "4 Ga at 2.55 Å, 4 Ir at 3.06 Å and 4 La at 3.42 Å [distorted cuboctahedron]", "Ga1 and Ga2": "4 Ir at 2.54 Å, 4 Ga at 3.06 Å and 4 La at 3.33 Å", "Ga3": "3 Ir (1 at 2.49 and 2 at 2.55 Å), 2 Ag at 2.55 Å and 4 La at 3.32 Å"}, "lowest_mixture_of_other_formulas": [{"formula": "La2Ir3Ga5", "space_group": "Ibam", "share_of_atoms": 0.5, "formation_energy_eV_per_atom": -0.831, "structure_is_from": "Alexandria"}, {"formula": "LaIr2Ga2", "space_group": "P4/nmm", "share_of_atoms": 0.375, "formation_energy_eV_per_atom": -0.823, "structure_is_from": "OQMD"}, {"formula": "La14Ag51", "space_group": "P-6", "share_of_atoms": 0.116, "formation_energy_eV_per_atom": -0.253, "structure_is_from": "the Materials Project"}, {"formula": "Ag", "share_of_atoms": 0.009}], "energy_above_that_mixture_meV_per_atom": 66}, "structure": {"cell": {"a": 4.322, "c": 10.384}, "sites": [["La", "2g", 0, 0.5, 0.2554], ["Ir", "1a", 0, 0, 0], ["Ir", "2g", 0, 0.5, 0.6292], ["Ag", "1b", 0.5, 0.5, 0], ["Ga", "1c", 0.5, 0.5, 0.5], ["Ga", "1d", 0, 0, 0.5], ["Ga", "2g", 0, 0.5, 0.8694]], "relaxed_in": "r²SCAN", "before_relaxation": {"source": "a calculated one from the Alexandria database", "space_group": "P-4m2", "cell": {"a": 4.332, "c": 10.544}, "sites": [["La", "2g", 0, 0.5, 0.2557], ["Ir", "1a", 0, 0, 0], ["Ir", "2g", 0, 0.5, 0.6302], ["Ag", "1b", 0.5, 0.5, 0], ["Ga", "1c", 0.5, 0.5, 0.5], ["Ga", "1d", 0, 0, 0.5], ["Ga", "2g", 0, 0.5, 0.868]]}}, "notes_on_the_results": {"notes": ["No lower state came from starting with parallel spins."]}, "run_times": {"relaxation_and_ground_state": ["The learned potential PET-MAD, first guess at the structure, which DFT may not use (10 atoms): 17 s on 4 vCPUs (AMD EPYC).", "r²SCAN single point, 5 runs (10 atoms): from 15 s (192 k-points, light settings) to 29 s (432 k-points) on 4 vCPUs (AMD EPYC), summing to 2.0 min.", "r²SCAN relaxation (10 atoms, 196 k-points, 5 steps): 36 s on 4 vCPUs (AMD EPYC).", "r²SCAN single point with band energies (10 atoms, 256 k-points, bands at 115 k-points): 14 s on 16 vCPUs (AMD EPYC).", "r²SCAN single point with density of states (10 atoms, 147 k-points, 1,176-point k-mesh for the density of states): 12 s on 16 vCPUs (AMD EPYC).", "r²SCAN+SOC single point with density of states (10 atoms, 147 k-points, 1,176-point k-mesh for the density of states): 36 s on 16 vCPUs (AMD EPYC).", "Together these used 28 vCPU-minutes."]}}